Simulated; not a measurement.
{"formula": "NaCe3S6", "space_group": "Cmc2_1", "property": "relaxed structure and formation energy", "method": {"name": "r²SCAN", "program": "dft", "known_error": "On compounds other than oxides and halides in our tests, it missed measured formation enthalpies by 0.06 eV per atom and volumes by 1.6% on average. Its competing phases and elements may have used any of our builds. Put on one zero, their energies agreed within 0.13 meV per atom in nine of ten, but about one magnetic run in fifty ended in another state."}, "notes": ["A learned potential took the relaxation's first steps, and DFT finished it. No distortion of lower symmetry was looked for, except any that an order of spins or orbitals brings, so the crystal may be unstable against one.", "The hull is built from a list of measured and predicted phases of these elements, in the same method. Most of those were relaxed by a learned potential and then loosely by DFT, which in a few left the potential's cell as it was.", "A label such as Ce1 counts that element's sites, in the structure's order.", "The formation energy is relative to bcc Na, fcc Ce and orthorhombic S₈.", "Our list of phases has no other structure of this formula, so none was compared.", "r²SCAN leaves the 4f electron of trivalent Ce at the Fermi level, which can make an insulator a metal. A partly filled 4f shell has several states in r²SCAN, and a calculation can end in one that is up to 0.1 eV per atom above the lowest.", "Beside the open 4f shell of trivalent Ce, Eu or Yb, the gap in r²SCAN usually opens at the 4f levels, and was 4 to 8 times too narrow in our tests on five oxides.", "r²SCAN can choose the wrong magnetic order, or give one to a crystal that really has none.", "The moment on Ce is the spin alone, without the orbital moment, which opposes the spin and is usually larger."], "caution": "Some of these results are doubtful; see the notes after them.", "structure": {"cell": {"a": 10.687, "b": 13.266, "c": 6.928}, "sites": [["Na", "4a", 0, 0.1708, 0], ["Ce", "4a", 0, 0.3948, 0.394], ["Ce", "8b", 0.1831, 0.1065, 0.4916], ["S", "4a", 0, 0.0077, 0.2548], ["S", "4a", 0, 0.2339, 0.6295], ["S", "8b", 0.161, 0.4704, 0.6873], ["S", "8b", 0.1746, 0.2712, 0.229]], "relaxed_in": "r²SCAN", "before_relaxation": {"source": "a calculated one from the Alexandria database", "space_group": "Cmc2_1", "cell": {"a": 10.7, "b": 13.261, "c": 6.928}, "sites": [["Na", "4a", 0, 0.1719, 0], ["Ce", "4a", 0, 0.3953, 0.3926], ["Ce", "8b", 0.1843, 0.1066, 0.49], ["S", "4a", 0, 0.0098, 0.2597], ["S", "4a", 0, 0.2304, 0.6256], ["S", "8b", 0.1621, 0.4705, 0.6876], ["S", "8b", 0.1776, 0.2706, 0.229]]}}, "values": {"formation_energy_eV_per_atom": -2.039, "energy_above_hull_meV_per_atom": 45, "cohesive_energy_eV_per_atom": 5.11, "band_gap_eV": 0.15, "gap_is_direct": true, "least_direct_gap_eV": 0.15, "density_g_per_cm3": 4.3, "volume_Å3_per_atom": 24.56, "magnetic_order": "antiferromagnetic", "kind_of_order_is_decided_in_this_method": false, "net_moment_μB_per_formula_unit": 0.0, "dimensions_of_bonding": 3, "is_polar": true, "nearest_neighbours_Å": {"Ce–S": 2.69, "Na–S": 2.7}, "neighbours": {"Na": "5 S (1 at 2.70, 3 at 2.79 and 1 at 2.91 Å)", "Ce1": "7 S at 2.69 to 2.86 Å", "Ce2": "7 S at 2.76 to 3.07 Å", "S1": "2 Na at 2.79 and 2.91 Å and 4 Ce (2 at 2.87 and 2 at 3.07 Å)", "S2": "3 Ce (1 at 2.69 and 2 at 2.76 Å) and 1 Na at 2.70 Å", "S3": "4 Ce at 2.81 to 2.87 Å", "S4": "3 Ce (1 at 2.73, 1 at 2.77 and 1 at 2.84 Å) and 1 Na at 2.79 Å"}, "shortest_distances_of_other_pairs_Å": {"Ce–Ce": 3.91}, "lowest_mixture_of_other_formulas": [{"formula": "Ce3S5", "space_group": "Pnma", "share_of_atoms": 0.6, "formation_energy_eV_per_atom": -2.314, "structure_is_by_analogy": true}, {"formula": "Na2CeS3", "space_group": "C2/m", "share_of_atoms": 0.3, "formation_energy_eV_per_atom": -1.796, "structure_is_by_analogy": true}, {"formula": "CeS3", "space_group": "P2_1/m", "share_of_atoms": 0.1, "formation_energy_eV_per_atom": -1.567, "structure_is_by_analogy": true}], "energy_above_that_mixture_meV_per_atom": 45}, "notes_on_the_results": {"notes": ["The lowest orders that were compared lie within 1 meV per magnetic atom of each other, so in this method the crystal would order only below about 10 K, if at all, unless other pairs of spins couple more strongly.", "Through its 5 S, Na shares edges with 7 Ce, and corners with 2 Na (Na–S–Na 176°) and 3 Ce. Through its 7 S, Ce1 shares edges with 1 Na and 8 Ce, and corners with 1 Na and 2 Ce. Through its 7 S, Ce2 shares a face with 1 Ce, edges with 3 Na and 5 Ce, and corners with 1 Na and 5 Ce.", "The relaxed crystal is itself among the listed phases, one from Alexandria.", "The magnetic order is undecided, since the lowest states are too close to rank with confidence.", "The band gap is direct, at the zone-boundary point k = (0.5, 0.5, 0). The valence bands are as high at the zone-boundary point k = (0, 1, 0), to within 0.01 eV. The conduction bands are as low at the zone-boundary point k = (0.5, 0.5, 0.5), to within 0.01 eV. Here k is in the reciprocal axes of the conventional cell."]}, "run_times": {"relaxation_and_ground_state": ["The learned potential PET-MAD, first guess at the structure, which DFT may not use (20 atoms): 11 s on 4 vCPUs (AMD EPYC).", "r²SCAN single point, 2 runs (20 atoms): 27 s (64 k-points, light settings) and 47 s (24 k-points, spin-polarised) on 4 vCPUs (Intel Xeon).", "r²SCAN single point, 17 runs (spin-polarised): from 21 s (20 atoms, 64 k-points, light settings) to 6.5 min (20 atoms, 192 k-points) on 16 vCPUs, summing to 25 min.", "r²SCAN relaxation, 2 runs (20 atoms, 90 k-points, spin-polarised, 6 steps): 2.2 to 5.4 min each on 16 vCPUs (Intel Xeon).", "r²SCAN single point with band energies, 2 runs (20 atoms, 90 k-points, spin-polarised): 1.7 min (bands at 101 k-points) and 2.5 min (bands at 67 k-points) on 16 vCPUs (Intel Xeon).", "Together these used 9.9 vCPU-hours."]}}